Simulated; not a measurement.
{"formula": "Ti4Pd2In5", "space_group": "P2/m", "property": "orbital make-up of the electronic states", "method": {"name": "r²SCAN, with Löwdin's projections of the states", "program": "our DFT code", "known_error": "In our tests on 61 crystals, our DFT code and VASP agreed within 0.05 eV on a centre and 1 point on a share nine times in ten, but another choice of orbitals often changes a share by 10 to 60% of itself, and typically moves a centre by 0.1 eV, or by 0.3 for an early metal's d and 0.7 for a metal's p."}, "notes": ["Our DFT code projects the states on free atoms' orbitals, made orthogonal by Löwdin's method, and our own script averages over energy, so counts and shares are approximate.", "A shell's centre is the mean energy of the middle 80% of its filled states, over all its element's atoms, and its marks are the means around their 10% and 90% points. Its count includes its share of the bonds, so a formally empty shell has one too.", "Energies are from the Fermi level, and states are counted down to −12 eV, or −17 for Ti 3d, In 5s and In 5p. A shell may have gaps between its marks, so its centre is a mean and needn't be a level. Weight in a distant band can pull a mark far out, and the centre too.", "Densities of states are of both spins, and are converged to about 5%, except beside narrow peaks and in dips. Those at the Fermi level are averaged over about 0.1 eV, so beside a steep edge they take in its tail.", "The rest of the states lies in shells that aren't named, such as most elements' outer s, or in no orbital, as between the atoms. Most metals' empty p shells aren't projected on, so their neighbours' counts and shares take in part of that weight.", "These states are calculated without spin–orbit coupling, which would split In 5p.", "The remaining notes are on the crystal's structure and ground state.", "r²SCAN can give a metal moments that are too large, or that the real one lacks, and can choose the wrong order."], "values": {"filled_shells": {"Ti 3d": {"electrons_per_atom": 2.9, "centre_eV": -1.7, "lower_mark_eV": -4.7, "upper_mark_eV": -0.4}, "Pd 4d": {"electrons_per_atom": 9.2, "centre_eV": -3.98, "lower_mark_eV": -5.1, "upper_mark_eV": -2.5}, "In 5s": {"electrons_per_atom": 1.1, "centre_eV": -6.03, "lower_mark_eV": -8.9, "upper_mark_eV": -2.4}, "In 5p": {"electrons_per_atom": 2.3, "centre_eV": -3.23, "lower_mark_eV": -7.3, "upper_mark_eV": -0.9}}, "states_at_the_fermi_level_per_eV_per_atom": 0.33, "mean_states_per_eV_per_atom_in_ranges_from_the_fermi_level": {"−1.5 to 0 eV": 0.67, "−0.3 to 0 eV": 0.32, "0 to 0.3 eV": 0.61, "0 to 1.5 eV": 1.08}, "shares_at_the_fermi_level_percent": {"Ti 3d": 67, "In 5p": 14, "Pd 4d": 9, "In 5s": 2, "the rest": 8}, "states_at_the_fermi_level_per_eV_per_atom_of_its_element": {"Ti 3d": 0.61, "Pd 4d": 0.16, "In 5s": 0.016, "In 5p": 0.1}}, "structure": {"cell": {"a": 7.429, "b": 3.054, "c": 9.258, "beta": 94.67}, "sites": [["Ti", "2m", 0.2781, 0, 0.5675], ["Ti", "2m", 0.3055, 0, 0.1383], ["Pd", "2n", 0.4218, 0.5, 0.3631], ["In", "1b", 0, 0.5, 0], ["In", "2n", 0.0388, 0.5, 0.3305], ["In", "2n", 0.3459, 0.5, 0.8594]], "relaxed_in": "r²SCAN", "starting_structure": "a calculated one from the Alexandria database"}, "ground_state": {"method": "r²SCAN", "program": "our DFT code", "energy_above_hull_meV_per_atom": 29, "magnetic_order": "antiferromagnetic"}, "notes_on_the_results": {"notes": ["Within 1.5 eV of the Fermi level the density of states, per eV and atom and averaged over about 0.1 eV, is highest (1.66) at +1.30 eV. Within 1.5 eV of the Fermi level it is lowest (0.30) at −0.05 eV."]}, "run_times": {"this_property": ["Our DFT code, r²SCAN single point with density of states (11 atoms, 240 k-points, 1,323-point k-mesh for the density of states, spin-polarised): 3.5 min on 16 vCPUs (AMD EPYC)."]}}